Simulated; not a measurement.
{"material": "Im-3m Nb(100) on Fm-3m ZrN(100)", "family": "joints between two conductors", "design": {"substrate": "ZrN", "film": "Nb", "fit": 1}, "method": "One abrupt interface between two stoichiometric slabs in vacuum, at 0 K, with the film strained to the substrate. Indices are on the axes of each space group's standard setting. Each crystal was relaxed beforehand in r²SCAN+rVV10 in VASP. The learned potential PET-MAD ranked its faces and endings, and with D3 chose the arrangement, and but for magnetic metals and some other magnets set the film's thinning and inner displacements and each slab's far face, which DFT holds as they are. r²SCAN+rVV10 in our DFT code (PAW, 480 eV, dipole correction) relaxed up to 6 Å on each side of the interface, and the same atoms of each slab alone, for up to three pairs of endings. The values are those of the pair with the highest work of separation less the cost of its two cuts, which is the potential's less what the bare slabs gain in DFT.", "check_against_measurements": {"summary": "The works were compared with published values for 30 pairs. The 6 pairs of solid elements, whose values rest on estimated surface energies, were 0.27 J/m² off (root mean square), but the 24 of a metal on a carbide, nitride or boride, mostly measured as liquid drops and then raised by 28% (the median by which the solid metals' calculated surface energies exceed their liquids' measured surface tensions), were 1.3 J/m² too high on average, and their differences hardly beat predicting none (1.15 against 1.26 J/m²). The work functions of 41 faces, nearly all of elements, were 0.31 eV off, and 0.11 eV too low on average. Works between other compounds, and the distance, are unchecked. About a fifth of the library was added after this comparison: most of its magnets, ordered alloys and semimetals, every crystal of over 24 atoms, and those with Pr, Nd or a noble gas.", "properties": {"work of separation": {"bar": "missed, with an error in a change of 1.18 J/m², against a bar of 0.45 and 1.44 for predicting no change", "least_change_taken_as_resolved": "1.45 J/m²"}, "contact potential": {"bar": "missed, with an error in a change of 0.41 eV, against a bar of 0.30 and 0.82 for predicting no change", "least_change_taken_as_resolved": "0.45 eV"}}}, "warnings": ["Nothing tests how far the two crystals would react in time, or whether this interface could be grown. Other faces, endings or oxygen contents can give very different values."], "substrate": {"formula": "ZrN", "space_group": "Fm-3m", "lattice_lengths_A": [4.58, 4.58, 4.58], "face": "(100)", "cells_in_the_ending": 1, "outer_planes_before_relaxing": "ZrN, ZrN at 2.3 Å", "on_the_relaxed_bare_face": "each element's outermost atom lies at a depth of 0.0 Å for N and 0.2 Å for Zr", "bare_work_function_eV": 2.18}, "film": {"formula": "Nb", "space_group": "Im-3m", "lattice_lengths_A": [3.294, 3.294, 3.294], "face": "(100)", "cells_in_the_ending": 1, "outer_planes_before_relaxing": "Nb, Nb at 1.6 Å", "note": "The lattice lengths are the unstrained crystal's, and the bare levels the strained film's.", "bare_work_function_eV": 3.81}, "fit": "1 cell of Nb(100) on 1 of ZrN(100), with [010] along [011], in 10.5 Å² and 19 atoms; the film is strained by −1.7% and −1.7% in the plane and +2.2% along its normal", "values": {"work_of_separation_J_per_m2": 4.57, "shortest_distance_across_A": 2.19, "contact_potential_eV": 1.63}, "standard_errors": {}, "definitions": {"work_of_separation_J_per_m2": "The energy to part the interface into two relaxed slabs, with the film still strained.", "shortest_distance_across_A": "The shortest distance between an atom of the substrate and one of the film.", "contact_potential_eV": "The film's work function less the substrate's, on the bare faces that join."}, "search": ["the learned potential PET-MAD, with D3's dispersion, relaxed 32 placings, and has a work of separation of 4.50 J/m² for this one", "ZrN ends, before relaxing and in one cell of its face, in ZrN, ZrN at 2.3 Å"], "other_endings": [], "bonding": "shortest distance across 2.19 Å (Nb–N, the film's atom first); contacts within 1.17 times their covalent radii and 0.7 Å of both atoms' shortest: Nb–N 9.5 per nm² at 2.19 Å, Nb–Zr 9.5 per nm² at 3.67 Å", "structure": {"cell_A": [[3.239, 0.0, 0.0], [0.0, 3.239, 0.0], [0.0, 0.0, 38.4]], "symbols": "Zr N Zr N Zr N Zr N Zr N Zr N Nb Nb Nb Nb Nb Nb Nb", "substrate_atoms": 12, "positions_from_the_learned_potential_A": [[1.62, 1.62, 7.66], [0.0, 0.0, 7.46], [3.24, 3.24, 9.85], [1.62, 1.62, 9.81], [1.62, 1.62, 12.12], [3.24, -0.0, 12.12], [0.0, 0.0, 14.41], [1.62, 1.62, 14.41], [1.62, 1.62, 16.71], [0.0, 0.0, 16.73], [0.0, 0.0, 19.05], [1.62, 1.62, 18.93], [1.63, 1.64, 30.94], [0.01, 0.02, 29.42], [1.63, 1.64, 27.74], [0.01, 0.02, 26.05], [1.62, 1.63, 24.38], [3.23, 0.01, 22.69], [1.62, 1.63, 21.12]], "relaxed_positions_A": [[1.62, 1.62, 7.66], [0.0, 0.0, 7.46], [3.24, 3.24, 9.85], [1.62, 1.62, 9.81], [1.62, 1.62, 12.12], [3.24, 0.0, 12.12], [0.0, 0.0, 14.41], [1.62, 1.62, 14.41], [1.62, 1.62, 16.72], [-0.0, 0.0, 16.7], [-0.0, 0.0, 19.03], [1.62, 1.62, 18.9], [1.63, 1.63, 30.96], [0.01, 0.02, 29.44], [1.63, 1.64, 27.76], [0.01, 0.02, 26.07], [1.63, 1.63, 24.37], [3.24, 0.01, 22.7], [1.62, 1.62, 21.09]], "largest_force_eV_per_A": 0.023}, "run_times": ["structure search with the learned potential PET-MAD and D3 (19 atoms): 43 s on 16 vCPUs (AMD EPYC).", "r²SCAN+rVV10 relaxation of a slab in our DFT code, 2 runs (12 to 19 atoms): 29 to 39 s each on 16 vCPUs (AMD EPYC).", "r²SCAN+rVV10 single point of a slab in our DFT code, 2 runs (12 to 19 atoms): 21 to 25 s each on 16 vCPUs (AMD EPYC, Intel Xeon).", "r²SCAN+rVV10 relaxation of a slab in our DFT code (7 atoms): 22 s on 16 vCPUs (AMD EPYC).", "r²SCAN+rVV10 single point of a slab in our DFT code (7 atoms): 12 s on 16 vCPUs (AMD EPYC)."]}